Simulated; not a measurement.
{"material": "amorphous Si₇₅Zr₁₆Mg₉ oxide", "family": "silicate glasses and oxynitrides", "design": {"base": "Si", "second": "Mg", "second_percent": 9, "third": "Zr", "third_percent": 16, "fourth": null, "fourth_percent": 0, "nitrogen": 0}, "nominal_atomic_percent": {"Mg": 3.09, "O": 65.64, "Si": 25.77, "Zr": 5.5}, "method": "One cell of this glass, which learned potentials quenched from the melt and DFT then relaxed. One cell's values scatter about the glass's. Springs kept the hot anions from pairing. So fast a quench leaves more disorder than a real glass has, and the composition may really crystallise or unmix. VASP then calculated the cells in r²SCAN+rVV10 at one k-point, without spin. A cell counts as relaxed if no force is over 0.15 eV/Å. A learned potential proposes how the ions follow a strain or a field, and directions in which it slides are pinned. That can leave one cell's modulus a fifth too high. The moduli are Voigt's averages, an upper bound. Neighbours are counted within 1.32 times the cation's usual distance to its three nearest anions, and their means are over the cations. The mean bond length averages each kind of bond's median. The formation energy is from the elements' crystals and molecules, whose runs had their own cutoff and k-meshes, with no correction. The electrons' responses are plain r²SCAN's. The spectrum is of independent electrons on a finer mesh, with the empty bands raised by HSE06's shift. Tauc's line is fitted where α is 30,000 to 200,000 per cm, and no gap is given where it ends well below the cells' lowest transitions. The index is at 633 nm, from ε∞ in a finite field, with that spectrum's dispersion.", "check_against_measurements": {"summary": "Against measurements on dense films and bulk glasses of oxides and oxynitrides, this method's mean error, and its root-mean-square error in a change, were: density 1% low and 5% (45 cases); Young's modulus 18% low and 21% (29 cases); index 1% high and 3% (34 cases); dielectric constant κ 3% low and 37% (76 cases); Tauc gap 13% low and 23% (31 cases, and 1 with no value). Over amorphous materials of all sorts, they were 1% high and 2% for 50 bond lengths, and 1% high and 13% for 53 coordination numbers. No formation energy or thermal conductivity was compared.", "properties": {"density": {"bar": "met", "least_change_taken_as_resolved": "12%"}, "Young's modulus": {"bar": "missed, with an error in a change of 21% (23% among films), against a bar of 11% and 64% for predicting no change", "least_change_taken_as_resolved": "26%"}, "refractive index": {"bar": "missed, with an error in a change of 4.1% among films, against a bar of 3.5% and 19% for predicting no change", "least_change_taken_as_resolved": "7%"}, "dielectric constant κ": {"bar": "missed, with an error in a change of 37% (45% among films), against a bar of 15% and 90% for predicting no change", "least_change_taken_as_resolved": "57%"}, "Tauc gap": {"bar": "missed, with an error in a change of 23%, against a bar of 9% and 39% for predicting no change", "least_change_taken_as_resolved": "26%"}, "mean bond length": {"bar": "missed, with an error in a change of 2.7% among films, against a bar of 2% and 22% for predicting no change", "least_change_taken_as_resolved": "4%"}, "mean coordination number": {"bar": "missed, with an error in a change of 13% (15% among films), against a bar of 10% and 69% for predicting no change", "least_change_taken_as_resolved": "17%"}}}, "atoms_in_the_cell": {"Mg": 3, "O": 65, "Si": 26, "Zr": 5}, "density_g_per_cm3": 2.673, "youngs_modulus_gpa": 57.576, "mean_coordination": 4.294, "mean_bond_length_angstrom": 1.747, "formation_energy_ev_per_atom": -3.022, "static_dielectric_constant": 5.996, "refractive_index": 1.575, "tauc_gap_ev": 5.698, "bulk_modulus_gpa": 40.386, "shear_modulus_gpa": 22.804, "electronic_dielectric_constant": 2.441, "hse06_gap_between_levels_at_gamma_ev": 5.103, "failures": [], "structure_from_the_learned_potential": {"cubic_cell_side_angstrom": 11.265, "positions_angstrom": {"Mg": [[9.648, 11.081, 2.889], [10.972, 5.015, 4.653], [4.681, 9.694, 9.046]], "O": [[1.462, 2.927, 2.004], [1.837, 1.6, 8.609], [10.598, 4.312, 2.741], [5.531, 0.726, 0.131], [0.711, 3.305, 6.953], [5.403, 4.539, 3.598], [8.408, 0.756, 4.304], [9.946, 7.846, 5.766], [7.095, 6.999, 7.144], [9.352, 3.449, 7.961], [1.686, 1.077, 6.053], [0.725, 6.313, 5.718], [0.215, 3.516, 9.518], [7.185, 4.471, 7.12], [10.391, 10.586, 10.306], [9.824, 6.597, 3.453], [7.634, 6.213, 10.131], [3.846, 3.416, 4.982], [5.554, 8.088, 9.829], [7.018, 0.345, 2.314], [8.259, 5.274, 1.796], [5.415, 8.447, 5.952], [6.157, 10.719, 4.766], [3.604, 0.19, 4.366], [9.559, 1.695, 9.772], [5.513, 5.523, 11.104], [1.032, 10.459, 7.82], [10.148, 6.286, 8.275], [8.216, 0.274, 0.177], [3.208, 5.979, 4.293], [8.621, 3.071, 5.505], [10.51, 6.138, 0.773], [10.417, 1.269, 5.953], [9.111, 8.322, 10.82], [2.106, 8.651, 0.673], [4.211, 10.595, 1.883], [9.688, 5.32, 6.08], [3.717, 10.392, 10.469], [3.503, 11.043, 7.433], [5.389, 5.697, 8.686], [0.474, 3.022, 4.45], [7.909, 9.433, 6.648], [4.994, 5.579, 6.134], [2.909, 1.197, 0.56], [2.646, 4.118, 8.658], [7.103, 2.632, 0.764], [7.894, 0.858, 6.832], [10.49, 1.523, 2.551], [2.438, 6.497, 10.513], [5.836, 10.554, 7.671], [7.656, 7.734, 4.626], [0.39, 7.949, 7.58], [6.066, 2.01, 4.11], [2.484, 8.606, 9.054], [1.719, 10.407, 2.641], [4.078, 2.517, 2.422], [0.246, 8.085, 10.311], [9.136, 4.244, 10.473], [3.228, 3.779, 0.279], [8.15, 10.776, 8.953], [2.572, 8.744, 6.391], [1.103, 7.9, 3.057], [3.512, 9.006, 3.987], [10.959, 9.455, 1.283], [9.536, 9.33, 3.572]], "Si": [[9.813, 5.652, 2.121], [2.051, 0.421, 7.51], [1.387, 3.145, 8.437], [6.798, 0.588, 3.896], [10.732, 6.824, 6.77], [4.061, 0.032, 0.413], [1.148, 9.061, 1.939], [4.349, 4.988, 4.791], [10.456, 9.159, 11.029], [0.083, 2.797, 2.821], [7.0, 8.221, 6.034], [7.412, 10.708, 7.512], [8.718, 4.186, 6.687], [6.929, 1.007, 0.838], [1.904, 8.014, 10.469], [3.275, 10.428, 3.186], [9.887, 3.214, 9.444], [9.251, 7.971, 4.306], [4.849, 2.972, 3.744], [1.598, 8.945, 7.688], [0.52, 2.138, 5.832], [8.838, 1.481, 5.703], [9.06, 0.203, 10.061], [2.888, 2.593, 1.327], [6.161, 5.701, 7.213], [6.073, 6.636, 9.939]], "Zr": [[4.457, 10.197, 5.789], [7.36, 4.505, 0.298], [9.709, 6.514, 10.166], [3.59, 5.013, 10.135], [2.169, 7.568, 4.705]]}}, "structure_relaxed_by_dft": {"cubic_cell_side_angstrom": 11.262, "positions_angstrom": {"Mg": [[9.704, 11.075, 2.923], [10.979, 5.016, 4.652], [4.666, 9.713, 9.031]], "O": [[1.481, 2.949, 2.016], [1.855, 1.619, 8.613], [10.601, 4.309, 2.744], [5.492, 0.737, 0.109], [0.701, 3.298, 6.955], [5.407, 4.531, 3.603], [8.406, 0.75, 4.273], [9.949, 7.832, 5.771], [7.093, 6.995, 7.132], [9.343, 3.43, 7.955], [1.688, 1.067, 6.065], [0.743, 6.301, 5.729], [0.209, 3.518, 9.523], [7.186, 4.465, 7.106], [10.385, 10.596, 10.319], [9.831, 6.59, 3.456], [7.636, 6.226, 10.122], [3.831, 3.41, 4.98], [5.539, 8.105, 9.787], [6.954, 0.368, 2.296], [8.259, 5.26, 1.798], [5.408, 8.435, 5.933], [6.159, 10.703, 4.755], [3.6, 0.194, 4.377], [9.542, 1.7, 9.783], [5.506, 5.567, 11.107], [1.034, 10.462, 7.845], [10.18, 6.255, 8.282], [8.169, 0.26, 0.154], [3.207, 5.976, 4.277], [8.633, 3.067, 5.485], [10.517, 6.135, 0.774], [10.42, 1.252, 5.923], [9.109, 8.317, 10.82], [2.107, 8.653, 0.695], [4.193, 10.594, 1.88], [9.694, 5.316, 6.082], [3.685, 10.375, 10.464], [3.505, 11.027, 7.451], [5.405, 5.688, 8.687], [0.48, 3.02, 4.453], [7.906, 9.423, 6.632], [4.985, 5.572, 6.134], [2.878, 1.189, 0.571], [2.635, 4.153, 8.65], [7.091, 2.636, 0.737], [7.894, 0.854, 6.804], [10.509, 1.518, 2.551], [2.431, 6.495, 10.532], [5.839, 10.554, 7.652], [7.66, 7.724, 4.615], [0.387, 7.954, 7.58], [6.066, 2.008, 4.141], [2.491, 8.591, 9.052], [1.703, 10.406, 2.667], [4.095, 2.5, 2.418], [0.257, 8.1, 10.315], [9.124, 4.254, 10.469], [3.253, 3.771, 0.273], [8.17, 10.769, 8.926], [2.569, 8.756, 6.392], [1.092, 7.897, 3.078], [3.512, 9.006, 3.985], [10.95, 9.448, 1.294], [9.557, 9.325, 3.589]], "Si": [[9.813, 5.644, 2.121], [2.055, 0.425, 7.53], [1.384, 3.162, 8.441], [6.789, 0.586, 3.882], [10.739, 6.81, 6.776], [4.032, 0.03, 0.406], [1.139, 9.056, 1.954], [4.344, 4.983, 4.787], [10.452, 9.162, 11.03], [0.096, 2.803, 2.821], [6.997, 8.211, 6.02], [7.421, 10.705, 7.492], [8.722, 4.177, 6.679], [6.895, 1.013, 0.816], [1.913, 8.02, 10.48], [3.269, 10.428, 3.191], [9.874, 3.219, 9.445], [9.26, 7.958, 4.31], [4.848, 2.962, 3.751], [1.596, 8.945, 7.698], [0.524, 2.132, 5.832], [8.84, 1.476, 5.674], [9.049, 0.205, 10.059], [2.896, 2.595, 1.328], [6.159, 5.692, 7.206], [6.077, 6.66, 9.932]], "Zr": [[4.465, 10.197, 5.796], [7.343, 4.517, 0.294], [9.715, 6.509, 10.169], [3.602, 5.023, 10.132], [2.176, 7.564, 4.716]]}}, "run_times": ["melt and quench on the learned potential PET-MAD-S 1.6 (with VASP's single points, to correct its pressure), 6 runs (99 to 102 atoms): 4,796 to 5,144 s each on 4 vCPUs (AMD EPYC).", "r²SCAN+rVV10 relaxation in VASP, 6 runs (99 to 102 atoms): 381 to 675 s each on 16 vCPUs (AMD EPYC).", "r²SCAN response to a field in VASP, 4 runs (99 to 102 atoms): 1,205 to 3,153 s each on 16 vCPUs (AMD EPYC, Intel Xeon).", "r²SCAN response to a field in VASP (again, by damped steps, as the Born charges had missed their sum rule) (102 atoms): 2,715 s on 16 vCPUs (AMD EPYC).", "r²SCAN+rVV10 force constants in VASP, 4 runs (99 to 102 atoms): 514 to 937 s each on 16 vCPUs (AMD EPYC).", "r²SCAN+rVV10 elastic constants in VASP, 6 runs (99 to 102 atoms): 936 to 3,463 s each on 16 vCPUs (AMD EPYC).", "HSE06 levels in VASP, 4 runs (99 to 102 atoms): 159 to 243 s each on 16 vCPUs (AMD EPYC).", "r²SCAN optical spectrum in VASP, 4 runs (99 to 102 atoms): 601 to 1,092 s each on 16 vCPUs (AMD EPYC)."]}